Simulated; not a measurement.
{"formula": "La2Ni4AuP3", "space_group": "P-4m2", "property": "electric field gradients and quadrupole couplings", "method": {"name": "r²SCAN", "program": "our DFT code", "known_error": "These runs use's own PAW data, which differ from the ground state's."}, "notes": ["The gradients are for atoms at rest. Vzz is the tensor's principal value of largest size. A coupling is the size of eQVzz/h, for the isotope's tabulated quadrupole moment Q (Stone, IAEA, INDC(NDS)-0833, 2021). A site's number counts its element's sites in the structure's order.", "Spin–orbit coupling is left out, which can move the gradients at and beside Au. In our tests it moved some heavy elements' by next to nothing, and Bi's in Bi₂Se₃ by over half."], "values": {"sites": {"La": {"Vzz_1e21_V_per_m2": 1.08, "asymmetry": 0.25, "isotope": "139La", "quadrupole_coupling_size_MHz": 5.4, "highest_NQR_line_MHz": 1.15}, "Ni1": {"Vzz_1e21_V_per_m2": 1.49, "asymmetry": 0.0, "isotope": "61Ni", "quadrupole_coupling_size_MHz": 5.85, "highest_NQR_line_MHz": 2.93}, "Ni2": {"Vzz_1e21_V_per_m2": 0.91, "asymmetry": 0.0, "isotope": "61Ni", "quadrupole_coupling_size_MHz": 3.57, "highest_NQR_line_MHz": 1.79}, "Ni3": {"Vzz_1e21_V_per_m2": -3.09, "asymmetry": 0.4, "isotope": "61Ni", "quadrupole_coupling_size_MHz": 12.1, "highest_NQR_line_MHz": 6.22}, "Au": {"Vzz_1e21_V_per_m2": 13.9, "asymmetry": 0.0, "Vzz_axis": "along c", "isotope": "197Au", "quadrupole_coupling_size_MHz": 184, "highest_NQR_line_MHz": 91.9}, "P1": {"Vzz_1e21_V_per_m2": -4.45, "asymmetry": 0.0}, "P2": {"Vzz_1e21_V_per_m2": -0.45, "asymmetry": 0.49}}}, "structure": {"cell": {"a": 4.125, "c": 9.491}, "sites": [["La", "2g", 0, 0.5, 0.2406], ["Ni", "1a", 0, 0, 0], ["Ni", "1b", 0.5, 0.5, 0], ["Ni", "2g", 0, 0.5, 0.6393], ["Au", "1c", 0.5, 0.5, 0.5], ["P", "1d", 0, 0, 0.5], ["P", "2g", 0, 0.5, 0.8773]], "relaxed_in": "r²SCAN", "starting_structure": "a calculated one from the Alexandria database"}, "ground_state": {"method": "r²SCAN", "program": "our DFT code", "energy_above_hull_meV_per_atom": 127, "magnetic_order": "none"}, "notes_on_the_results": {"notes": ["By Löwdin's projections in our DFT code, Au's d orbitals hold 9.64 electrons, and dxy + dx²−y² − (dxz + dyz)/2 − dz² is +0.02, with z along the axis of Vzz. These counts move charge from anions to cations, so they compare only between sites with like neighbours, and to about 0.03 electron. A positive imbalance makes Vzz more positive, but uneven p orbitals, which aren't counted, often outweigh it.", "The gradient at Au is less sure than the known error says. Those of linear gold(I) were 11 to 38% too small, and those of square-planar gold(III) up to 1.9 mm/s off, most of all where the measured one is near zero.", "The gradient at Ni1, Ni2 and Ni3 is less sure than the known error says. In our repeats of gradients over 0.3 × 10²¹ V/m² that passed our other checks, our DFT code's and VASP's sizes differed by over a quarter at 17 of 48 sites of Ni, against 4% of the sites of most other elements.", "At La, Ni1, Ni2, Ni3, P1 and P2, a coarser mesh of k-points may change the gradient by up to a quarter, or by 0.04 × 10²¹ V/m² where it is small."]}, "run_times": {"this_property": ["Our DFT code, r²SCAN single point with electric field gradients (10 atoms, 2,352 k-points): 5.0 min on 4 vCPUs (Intel Xeon).", "Our DFT code, r²SCAN single point with electric field gradients on a coarser k-mesh as a check (10 atoms, 1,152 k-points): 83 s on 4 vCPUs (Intel Xeon).", "Our DFT code, r²SCAN single point (10 atoms, 576 k-points): 1.9 min on 4 vCPUs (Intel Xeon).", "Together these used 33 vCPU-minutes."]}}